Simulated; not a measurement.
{"formula": "BiScIn2O6", "space_group": "R3", "property": "phonon spectrum", "method": {"name": "harmonic phonons by finite displacements in r²SCAN", "program": "The DFT code for the forces and phonopy 4.13 for the interpolation, with our own scripts for the force constants and sums", "known_error": "In our tests of r²SCAN on insulators without moments, the highest optical frequency at Γ, without any longitudinal shift, was typically 1.3% from the measured one (91 crystals) and the entropy at 298 K 1.2% (62), with nine in ten within about 6 and 4%, but one soft polar mode was 30% too low."}, "notes": ["The force constants are from frozen waves at 4 distinct wavevectors, on a superlattice that is at least 11 Å across.", "The LO–TO splitting is from Born charges and ε∞ found by perturbation theory with r²SCAN.", "The optical frequencies at Γ are without the shift of the longitudinal modes.", "The sums over the modes are given whether or not the crystal survives to each temperature, and leave out anharmonicity and thermal expansion.", "An instability between the calculated wavevectors could be missed, as could a weak one to a uniform strain.", "The Debye temperature is that of a Debye spectrum with the same mean frequency, and can lie far from the usual one, which rests on the sound waves.", "The dispersion's lines are in the reciprocal axes of the conventional cell, and run from Γ up to the wave that doubles the primitive cell. A point with * is interpolated, which is least sure for the lowest branches, and can make a real mode imaginary. At ζ = 0 the longitudinal modes have their shift for that direction.", "Wavevectors q are in the reciprocal axes of the conventional cell.", "The vibrations are calculated without spin–orbit coupling, which can shift them with such heavy atoms.", "The remaining notes are on the crystal's structure and ground state.", "With spin–orbit coupling a gap in r²SCAN is usually too narrow, so it needn't be nearer the real one than the gap without."], "values": {"has_imaginary_modes": false, "highest_frequency_cm-1": 604, "optical_frequencies_at_gamma_cm-1": [113, 121, 121, 167, 182, 182, 228, 228, 231, 262, 262, 274, 299, 299, 328, 334, 334, 374, 374, 377, 439, 439, 463, 522, 522, 555, 596], "highest_longitudinal_frequency_at_gamma_cm-1": 604, "frequencies_at_zone_boundary_cm-1": {"q = (0, 1/2, 1)": [61, 75, 89, 103, 116, 126, 147, 157, 176, 197, 211, 218, 244, 276, 295, 308, 309, 317, 336, 358, 381, 388, 413, 457, 478, 503, 525, 560, 581, 588], "q = (1/2, 0, 1/2)": [65, 69, 75, 101, 116, 136, 166, 173, 181, 206, 228, 236, 252, 270, 277, 285, 296, 337, 345, 364, 370, 396, 407, 446, 466, 500, 544, 555, 588, 599], "q = (0, 0, 3/2)": [69, 69, 84, 110, 110, 134, 166, 177, 177, 192, 224, 224, 267, 267, 296, 296, 318, 348, 348, 349, 374, 374, 466, 466, 467, 503, 503, 546, 588, 602]}, "dispersion_cm-1": {"(ζ, 0, 0)": {"ζ = 0": [0, 0, 0, 113, 121, 135, 167, 182, 183, 228, 231, 249, 262, 262, 274, 299, 322, 328, 334, 368, 374, 377, 423, 439, 463, 511, 522, 555, 596, 604], "ζ = 3/4*": [55, 72, 82, 109, 127, 134, 148, 165, 178, 210, 224, 238, 259, 276, 285, 293, 302, 321, 345, 357, 374, 394, 438, 450, 475, 493, 532, 550, 585, 598], "ζ = 3/2": [61, 75, 89, 103, 116, 126, 147, 157, 176, 197, 211, 218, 244, 276, 295, 308, 309, 317, 336, 358, 381, 388, 413, 457, 478, 503, 525, 560, 581, 588]}, "(ζ, ζ, 0)": {"ζ = 0": [0, 0, 0, 113, 121, 135, 167, 182, 183, 228, 231, 249, 262, 262, 274, 299, 322, 328, 334, 368, 374, 377, 423, 439, 463, 511, 522, 555, 596, 604], "ζ = 1/3*": [63, 75, 79, 110, 116, 137, 141, 157, 187, 202, 225, 238, 253, 269, 289, 297, 307, 327, 344, 347, 375, 386, 410, 437, 467, 505, 545, 556, 585, 592], "ζ = 1/2": [61, 75, 89, 103, 116, 126, 147, 157, 176, 197, 211, 218, 244, 276, 295, 308, 309, 317, 336, 358, 381, 388, 413, 457, 478, 503, 525, 560, 581, 588]}, "(0, 0, ζ)": {"ζ = 0": [0, 0, 0, 118, 121, 121, 167, 182, 182, 228, 228, 262, 262, 262, 299, 299, 314, 334, 334, 361, 374, 374, 436, 439, 439, 522, 522, 548, 588, 604], "ζ = 3/4*": [46, 49, 78, 107, 117, 130, 161, 165, 188, 222, 228, 240, 259, 266, 296, 297, 321, 325, 340, 352, 375, 384, 446, 453, 454, 510, 520, 547, 588, 603], "ζ = 3/2": [69, 69, 84, 110, 110, 134, 166, 177, 177, 192, 224, 224, 267, 267, 296, 296, 318, 348, 348, 349, 374, 374, 466, 466, 467, 503, 503, 546, 588, 602]}}, "density_of_states": {"bin_width_cm-1": 40, "percent_of_modes": [0, 7, 8, 8, 7, 9, 8, 11, 8, 8, 4, 6, 4, 6, 7, 1]}, "mean_frequency_cm-1": 301, "mean_frequency_by_element_cm-1": {"Bi": 105, "Sc": 267, "In": 169, "O": 384}, "debye_temperature_of_the_mean_frequency_K": 578, "widest_gap_cm-1": 17, "branch_groups": [{"branches": 3, "range_cm-1": [0, 90], "kinetic_energy_percent": {"Bi": 64, "In": 25}}, {"branches": 25, "range_cm-1": [100, 564], "kinetic_energy_percent": {"O": 64, "In": 21, "Sc": 12}}, {"branches": 2, "range_cm-1": [581, 604], "kinetic_energy_percent": {"O": 94}}], "zero_point_energy_meV_per_atom": 56.0, "vibrational_free_energy_meV_per_atom": {"50 K": 56, "100 K": 54, "200 K": 43, "298 K": 24, "600 K": -74, "1000 K": -259}, "vibrational_entropy_J_per_K_mol_atoms": {"50 K": 1.8, "100 K": 6.0, "200 K": 15.0, "298 K": 22.5, "600 K": 38.1, "1000 K": 50.4}, "isochoric_heat_capacity_J_per_K_mol_atoms": {"50 K": 3.6, "100 K": 9.1, "200 K": 16.9, "298 K": 20.4, "600 K": 23.6, "1000 K": 24.5}, "isochoric_specific_heat_at_298_K_J_per_g_K": 0.353, "mean_on_site_force_constant_N_per_m": {"Bi": 188, "Sc": 215, "In": 249, "O": 155}, "rms_displacement_along_one_axis_at_298_K_Å": {"Bi": 0.078, "Sc": 0.072, "In": 0.071, "O": 0.086}, "rms_displacement_along_one_axis_at_0_K_Å": {"Bi": 0.031, "Sc": 0.041, "In": 0.033, "O": 0.057}, "rms_displacement_by_axis_at_298_K_Å": {"Bi": {"c": 0.081, "perpendicular to c": 0.077}, "Sc": {"c": 0.078, "perpendicular to c": 0.07}, "In": {"c": 0.076, "perpendicular to c": 0.068}, "O": {"c": 0.093, "perpendicular to c": 0.082}}}, "structure": {"cell": {"a": 5.605, "c": 14.685}, "sites": [["Bi", "3a", 0, 0, 0], ["Sc", "3a", 0, 0, 0.4883], ["In", "3a", 0, 0, 0.2759], ["In", "3a", 0, 0, 0.7814], ["O", "9b", 0.0265, 0.6689, 0.5479], ["O", "9b", 0.0344, 0.2954, 0.3859]], "relaxed_in": "r²SCAN", "starting_structure": "a calculated one from the Alexandria database"}, "ground_state": {"method": "r²SCAN", "program": "dft", "energy_above_hull_meV_per_atom": 78, "magnetic_order": "none"}, "notes_on_the_results": {"notes": ["The zone's boundary is listed only where a wave doubles the cell. The softest mode there has 65% of its kinetic energy on Bi and 24% on In. Bi moves furthest.", "The remaining notes are on the crystal's structure and ground state.", "Without spin–orbit coupling, a wide gap in r²SCAN of an oxide of Bi is typically within about 10% of the measured edge of absorption."]}, "run_times": {"this_property": ["r²SCAN single point, 21 runs (10 atoms, 128 k-points): 25 to 51 s each on 4 vCPUs (Intel Xeon), summing to 13 min.", "r²SCAN single point, 72 runs (20 atoms, 64 k-points): 7 to 23 s each on 16 vCPUs, summing to 12 min.", "r²SCAN DFPT permittivity and Born charges with their ground state (10 atoms, 4×4×4 k-mesh, further k-points of its own for the field's response): 7 s on 16 vCPUs (AMD EPYC).", "phonopy, phonon spectrum and thermal properties from given force constants (10 atoms): 5 s on 4 vCPUs (AMD EPYC).", "phonopy, phonon density of states from given force constants (10 atoms): 3 s on 4 vCPUs (AMD EPYC).", "phonopy, phonon dispersion from given force constants (10 atoms): 2 s on 4 vCPUs (AMD EPYC).", "Together these used 4.2 vCPU-hours."]}}